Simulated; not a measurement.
{"formula": "CeAgAl3", "space_group": "I4mm", "property": "Bader charges", "method": {"name": "r²SCAN, with Bader's analysis of the density", "program": "our DFT code", "known_error": "In our tests on over 100 crystals, our DFT code's and VASP's mean charges of an element differed by 0.01 e in the median, and by about 0.3 e at most, in perchlorates, where our DFT code's match a calculation with all the electrons."}, "notes": ["Sites are numbered by element in the order of the structure's list, and are given only where an element's atoms differ by 0.05 e or more.", "A Bader charge is not an oxidation state: in a salt it's usually smaller, and in an alloy it also counts how the atoms share the space.", "Our own script averages the atoms' charges, and gives any maximum of the density on a bond between two like atoms of a non-metal or metalloid to those atoms.", "Electrons between the atoms, as in an electride, count as an atom's unless the density has a maximum there.", "The remaining notes are on the crystal's structure and ground state.", "r²SCAN leaves the 4f electron of trivalent Ce at the Fermi level, which can make an insulator a metal. A partly filled 4f shell has several states in r²SCAN, and a calculation can end in one that is up to 0.1 eV per atom above the lowest.", "r²SCAN can give a metal moments that are too large, or that the real one lacks, and can choose the wrong order."], "caution": "The crystal's structure or ground state is in some doubt; see the notes after the results.", "values": {"mean_charges_e": {"Ce": 1.39, "Ag": -2.29, "Al": 0.3}, "charges_of_unlike_sites_e": {"Al1": -0.21, "Al2": 0.55}, "mean_basin_volumes_Å3": {"Ce": 22.6, "Ag": 30.5, "Al": 16.6}}, "structure": {"cell": {"a": 4.303, "c": 11.121}, "sites": [["Ce", "2a", 0, 0, 0], ["Ag", "2a", 0, 0, 0.3648], ["Al", "2a", 0, 0, 0.5914], ["Al", "4b", 0, 0.5, 0.2366]], "relaxed_in": "r²SCAN", "starting_structure": "a calculated one from the Materials Project"}, "ground_state": {"method": "r²SCAN", "program": "our DFT code", "energy_above_hull_meV_per_atom": 0, "magnetic_order": "antiferromagnetic", "kind_of_order_is_decided_in_this_method": false}, "notes_on_the_results": {"notes": ["The remaining notes are on the crystal's structure and ground state.", "Learned potentials relaxed some other structures of this formula and put them higher, and DFT didn't calculate them, so one may still be lower.", "The magnetic order is undecided, since the lowest states are too close to rank with confidence."]}, "run_times": {"this_property": ["Our DFT code, r²SCAN single point with Bader charges (10 atoms, 432 k-points, spin-polarised): 58 s on 16 vCPUs (Intel Xeon)."]}}